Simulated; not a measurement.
{"formula": "Tl4PoSe5", "space_group": "I4/m", "property": "relaxed structure and formation energy", "method": {"name": "r²SCAN+rVV10", "program": "our DFT code", "known_error": "On compounds with a large volume per atom in our tests, it missed measured formation enthalpies by 0.06 eV per atom and volumes by 1.7% on average."}, "notes": ["A learned potential took the relaxation's first steps, and DFT finished it. No distortion of lower symmetry was looked for, except any that an order of spins or orbitals brings, so the crystal may be unstable against one.", "The values with spin–orbit coupling rest on a further run, with no atom moved. All the others leave it out. In our tests on six compounds, our DFT code and VASP differed by 0.01 eV per atom on average in the coupling's effect on the formation energy.", "The hull is built from a list of measured and predicted phases of these elements, in the same method. Most of those were relaxed by a learned potential and then loosely by DFT, which in a few left the potential's cell as it was.", "Without spin–orbit coupling, which lowers free atoms of Tl, Pb, Bi and Po, the cohesive energy is too high.", "The density takes Po's mass number as 209.", "The states at the Fermi level are averaged over about 0.1 eV.", "A label such as Se1 counts that element's sites, in the structure's order.", "Our list of phases has no other structure of this formula, so none was compared.", "Nearly all the compounds of Po from which the hull is built are copies of like elements' compounds, so a missing competing phase is likelier than usual.", "Polonium has no stable isotope, so this crystal is radioactive."], "structure": {"cell": {"a": 9.653, "c": 5.987}, "sites": [["Tl", "8h", 0.1973, 0.4041, 0], ["Po", "2a", 0, 0, 0], ["Se", "2b", 0, 0, 0.5], ["Se", "8h", 0.0985, 0.7162, 0]], "relaxed_in": "r²SCAN+rVV10", "before_relaxation": {"source": "a guess, made by putting other elements into another crystal's structure, with its cell estimated from like compounds, by learned potentials and a fit to DFT's volumes", "space_group": "I4/m", "cell": {"a": 9.701, "c": 6.077}, "sites": [["Tl", "8h", 0.1984, 0.4008, 0], ["Po", "2a", 0, 0, 0], ["Se", "2b", 0, 0, 0.5], ["Se", "8h", 0.0965, 0.7176, 0]]}}, "values": {"formation_energy_eV_per_atom": -0.312, "energy_above_hull_meV_per_atom": 35, "cohesive_energy_eV_per_atom": 2.85, "band_gap_eV": 0.0, "states_at_fermi_level_per_eV_per_atom": 0.49, "unenhanced_sommerfeld_coefficient_mJ_per_K2_per_mol_of_atoms": 1.14, "density_g_per_cm3": 8.46, "volume_Å3_per_atom": 27.89, "magnetic_order": "none", "formation_energy_with_spin_orbit_eV_per_atom": -0.262, "band_gap_with_spin_orbit_eV": 0.0, "states_at_fermi_level_with_spin_orbit_per_eV_per_atom": 0.49, "dimensions_of_bonding": 3, "is_polar": false, "nearest_neighbours_Å": {"Po–Se": 2.9, "Tl–Se": 3.0}, "neighbours": {"Tl": "6 Se at 3.00 to 3.16 Å [TlSe₆ octahedron, angles 84 to 95°]", "Po": "6 Se (4 at 2.90 and 2 at 2.99 Å) [PoSe₆ octahedron]", "Se1": "2 Po at 2.99 Å and 4 Tl at 3.06 Å", "Se2": "1 Po at 2.90 Å and 5 Tl at 3.00 to 3.16 Å"}, "lowest_mixture_of_other_formulas": [{"formula": "Tl4PoSe4", "space_group": "C2/m", "share_of_atoms": 0.9, "formation_energy_eV_per_atom": -0.386, "structure_is_by_analogy": true}, {"formula": "Se", "share_of_atoms": 0.1}], "energy_above_that_mixture_meV_per_atom": 35}, "notes_on_the_results": {"notes": ["Through its 6 Se, Tl shares edges with 9 Tl and 3 Po, and corners with 5 Tl (Tl–Se–Tl 173 to 180°) and 1 Po. Through its 6 Se, Po shares edges with 12 Tl, and corners with 4 Tl and 2 Po (Po–Se–Po 180°).", "The formation energy is relative to hcp Tl, simple cubic Po and trigonal Se.", "The relaxed crystal is itself among the listed phases, one built by analogy with a form of Tl₄TeSe₅.", "No moments survive from a start with parallel spins."]}, "run_times": {"relaxation_and_ground_state": ["The learned potential PET-MAD, first guess at the structure, which DFT may not use (10 atoms): 10 s on 4 vCPUs (AMD EPYC).", "Our DFT code, r²SCAN+rVV10 single point, 3 runs (10 atoms): from 23 s (108 k-points, light settings) to 65 s (32 k-points, spin-polarised) on 4 vCPUs (Intel Xeon), summing to 2.2 min.", "Our DFT code, r²SCAN+rVV10 single point (10 atoms, 320 k-points): 20 s on 16 vCPUs (Intel Xeon).", "Our DFT code, r²SCAN+rVV10 relaxation (10 atoms, 160 k-points, 8 steps): 1.8 min on 16 vCPUs (Intel Xeon).", "Our DFT code, r²SCAN+rVV10 single point with band energies (10 atoms, 160 k-points, bands at 112 k-points): 28 s on 16 vCPUs (Intel Xeon).", "Our DFT code, r²SCAN+rVV10 single point with density of states (10 atoms, 81 k-points, 648-point k-mesh for the density of states): 12 s on 16 vCPUs (Intel Xeon).", "Our DFT code, r²SCAN+rVV10+SOC single point with density of states (10 atoms, 81 k-points, 648-point k-mesh for the density of states): 2.5 min on 16 vCPUs (Intel Xeon).", "Together these used 94 vCPU-minutes."]}}